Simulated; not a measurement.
{"formula": "CrRuIr6", "space_group": "P4/mmm", "property": "magnetic moments under pressure", "method": {"name": "r²SCAN, from cells of slightly less and more volume with the shape and atoms relaxed, at 0 K", "program": "dft", "known_error": "In our tests of r²SCAN on three strongly magnetic metals, the net moment's fall with pressure was within 12% of the measured one in two of them, but three times too small in YFe₂, and in 29 crystals whose d ln m/d ln V was 1 or more, another meta-GGA found no magnetic order in half, and typically differed by a factor of two in the rest."}, "notes": ["The values leave out spin–orbit coupling.", "The remaining notes are on the crystal's structure and ground state.", "r²SCAN puts the magnetic metals Cr, Fe and Co too low in energy beside many of their compounds, so one that has been made can seem unstable, most of all where that element is among its competing phases.", "r²SCAN can give a metal moments that are too large, or that the real one lacks, and can choose the wrong order."], "structure": {"cell": {"a": 5.398, "c": 3.827}, "sites": [["Cr", "1a", 0, 0, 0], ["Ru", "1c", 0.5, 0.5, 0], ["Ir", "2f", 0, 0.5, 0], ["Ir", "4k", 0.2499, 0.2499, 0.5]], "relaxed_in": "r²SCAN", "starting_structure": "a calculated one from the Alexandria database"}, "values": {"log_moment_slope_with_log_volume": 2.12, "hydrostatic_bulk_modulus_GPa": 334}, "ground_state": {"method": "r²SCAN", "program": "dft", "energy_above_hull_meV_per_atom": 19, "magnetic_order": "antiferromagnetic"}, "notes_on_the_results": {"notes": ["With 2% less and more volume (steps of 0.02 in ln V), and the shape and atoms relaxed, in the same magnetic order, the pressure changes by +7.01 and −6.34 GPa, which is a bulk modulus of 334 GPa. Each 1% of volume changes a by 0.33% and c by 0.33%.", "The integral of the spin density's size, which is 0.43 μB per atom, changes by −4.33% when squeezed and by +4.13% when stretched, so d ln m/d ln V is 2.12."]}, "run_times": {"this_property": ["r²SCAN relaxation in a fixed cell, 5 runs (16 atoms, 392 k-points, spin-polarised): from 30 s (1 step) to 86 s (3 steps) on 16 vCPUs, summing to 4.2 min."]}}